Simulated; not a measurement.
{"formula": "GeSiAsP", "space_group": "P3m1", "property": "lattice thermal conductivity", "of": {"temperature_K": 600}, "method": {"name": "the phonons' Boltzmann equation with three-phonon, four-phonon and isotope scattering, and wave-like tunnelling between branches, on forces from r²SCAN+rVV10", "program": "The DFT code, phono3py 4.13 and FourPhonon 1.3, with our own scripts for the force constants", "known_error": "In our test of r²SCAN+rVV10 near 300 K on 14 crystals of layers or chains, and none of molecules, it was typically a factor of 1.4 from the measured value, and mostly too high."}, "notes": ["The conductivity is a mean over directions, for the perfect lattice as it is at 0 K, whether or not that survives to this temperature.", "The force constants were fitted to the forces in 150 randomly displaced supercells, with Born charges found by perturbation theory with r²SCAN.", "Across weak bonds the value is the least sure: in three layered crystals, other random supercells moved it by 11 to 24%, and the ratio of the best direction to the worst by up to 37%.", "The strongest bonds set the cubic forces' share, which says little of a loosely held atom.", "The carriers' medians are weighted by the heat that each mode carries, and that of the free path needn't be the product of the other two. These medians follow whichever modes still carry the heat, so more scattering can raise them.", "The carriers' speed along a direction is only its part that way, and the figures that name no direction are of the mean.", "Branches are counted from the lowest at each wavevector.", "The phonons' mesh has 3,969 wavevectors, and a listed mode's share of the heat is that of all its equivalent wavevectors together. The modes nearest Γ also stand for the longer waves that the mesh misses, so their shares, and those of the lowest frequencies, depend on the mesh.", "The grains' walls are taken to scatter every phonon. The values by axis within one grain include tunnelling.", "The crystal is taken as perfectly ordered, and any mixing of its elements on one kind of site, as in a solid solution, would usually lower the conductivity, and greatly if their masses differ widely.", "Wavevectors q are in the reciprocal axes of the conventional cell."], "caution": "Some of these results are doubtful; see the notes after them.", "structure": {"cell": {"a": 3.648, "c": 7.765}, "sites": [["Ge", "1a", 0, 0, 0], ["Si", "1a", 0, 0, 0.3059], ["As", "1b", "1/3", "2/3", 0.8506], ["P", "1c", "2/3", "1/3", 0.4272]], "relaxed_in": "r²SCAN+rVV10", "starting_structure": "a calculated one from the Alexandria database"}, "values": {"conductivity_W_per_m_K": 19, "conductivity_by_axis_W_per_m_K": {"a": 27, "b": 27, "c": 2.1}, "isotopically_pure_conductivity_W_per_m_K": 19, "conductivity_in_100_nm_grains_W_per_m_K": 9.9, "conductivity_by_axis_within_one_100_nm_grain_W_per_m_K": {"a": 14, "b": 14, "c": 0.72}, "frequency_below_which_heat_is_carried_in_100_nm_grains_cm-1": {"50%": 86, "90%": 182}, "percent_of_heat_by_the_lowest_three_branches_in_100_nm_grains": 64, "lattice_thermal_diffusivity_mm2_per_s": 11, "isochoric_heat_capacity_MJ_per_m3_K": 1.79, "heat_carriers": {"median_free_path_nm": 87, "median_speed_km_per_s": 2.9, "median_lifetime_ps": 30, "percent_of_heat_capacity_that_carries_half_the_heat": 3.0}, "heat_carriers_along_the_best_direction": {"median_speed_km_per_s": 2.5, "median_lifetime_ps": 30, "percent_of_heat_capacity_that_carries_half_the_heat": 2.0}, "heat_carriers_along_the_worst_direction": {"median_speed_km_per_s": 1.6, "median_lifetime_ps": 110, "percent_of_heat_capacity_that_carries_half_the_heat": 0.06}, "frequency_below_which_heat_is_carried_cm-1": {"50%": 70, "90%": 161}, "percent_of_heat_by_frequency_cm-1": {"0 to 20": 6, "20 to 40": 20, "40 to 60": 15, "60 to 80": 20, "80 to 100": 14, "100 to 120": 5, "120 to 140": 6, "140 to 160": 4, "160 to 180": 4, "180 to 200": 1, "over 200": 5}, "percent_of_heat_by_branch": {"1": 19, "2": 28, "3": 29, "4": 12, "5": 9, "6": 2, "7 to 12": 2}, "modes_that_carry_the_most_heat": [{"branch": 3, "at": "q = (1/21, 0, 0)", "equivalent_wavevectors": 6, "frequency_cm-1": 31, "speed_km_per_s": 5.9, "lifetime_ps": 100, "percent_of_heat": 2.7}, {"branch": 3, "at": "q = (0, 1/21, 1/9)", "equivalent_wavevectors": 6, "frequency_cm-1": 31, "speed_km_per_s": 5.7, "lifetime_ps": 120, "percent_of_heat": 2.4}, {"branch": 3, "at": "q = (1/21, 0, 1/9)", "equivalent_wavevectors": 6, "frequency_cm-1": 33, "speed_km_per_s": 5.7, "lifetime_ps": 65, "percent_of_heat": 1.4}, {"branch": 3, "at": "q = (1/21, 1/21, 1/9)", "equivalent_wavevectors": 12, "frequency_cm-1": 52, "speed_km_per_s": 5.1, "lifetime_ps": 49, "percent_of_heat": 1.3}, {"branch": 2, "at": "q = (1/21, 0, 0)", "equivalent_wavevectors": 6, "frequency_cm-1": 19, "speed_km_per_s": 3.7, "lifetime_ps": 110, "percent_of_heat": 1.1}, {"branch": 3, "at": "q = (0, 0, 1/9)", "equivalent_wavevectors": 2, "frequency_cm-1": 12, "speed_km_per_s": 2.4, "lifetime_ps": 730, "percent_of_heat": 1.1}, {"branch": 2, "at": "q = (1/21, 0, 1/9)", "equivalent_wavevectors": 6, "frequency_cm-1": 18, "speed_km_per_s": 3.5, "lifetime_ps": 130, "percent_of_heat": 1.0}, {"branch": 3, "at": "q = (0, 1/21, 2/9)", "equivalent_wavevectors": 6, "frequency_cm-1": 33, "speed_km_per_s": 4.9, "lifetime_ps": 75, "percent_of_heat": 0.9}], "heat_capacity_weighted_anharmonic_linewidth_percent_of_frequency": 0.95, "cubic_forces_at_classical_thermal_displacements_percent_of_harmonic": 21, "four_phonon_percent_of_heat_carrying_phonons_scattering": 15, "tunnelling_percent_of_conductivity": 0}, "ground_state": {"method": "r²SCAN+rVV10", "program": "dft", "energy_above_hull_meV_per_atom": 53, "magnetic_order": "none"}, "notes_on_the_results": {"notes": ["The conductivity would be 24% higher without four-phonon scattering, and 11% lower in the relaxation-time approximation.", "Our own correction for the longest sound waves, which phono3py's mesh samples poorly, gives 5% of the conductivity.", "By the fitted force constants, the lowest optical mode at Γ is 87 cm⁻¹, moving the atoms mostly perpendicular to c, with 38% of its kinetic energy on P, 33% on Si, 16% on As and 13% on Ge; and the lowest mode of the waves that double the cell, at A, is 21 cm⁻¹, moving the atoms mostly perpendicular to c, with 37% of its kinetic energy on As, 37% on Ge, 13% on P and 12% on Si. Under 40 cm⁻¹ the fit can be off by tens of cm⁻¹, and can hide a weak instability. A mode can be low because its atoms are heavy, so these shares needn't show which atom is held most loosely.", "A separate calculation of its harmonic spectrum, by frozen waves, found no imaginary mode at its own wavevectors.", "The remaining notes are on the crystal's structure and ground state.", "In r²SCAN+rVV10, a gap as narrow as this crystal's is often half the real one, or less."]}, "run_times": {"this_property": ["Drawing of randomly displaced supercells: 2 s on 4 vCPUs (AMD EPYC).", "r²SCAN+rVV10 single point, 50 runs: from 4 s (24 atoms, 18 k-points) to 37 s (32 atoms, 36 k-points) on 16 vCPUs, summing to 7.4 min.", "r²SCAN+rVV10 single point, 104 runs: from 6 s (16 atoms, 18 k-points) to 28 s (28 atoms, 10 k-points) on 4 vCPUs, summing to 26 min.", "r²SCAN DFPT permittivity and Born charges with their ground state (4 atoms, 243 k-points, further k-points of its own for the field's response): 2.1 min on 4 vCPUs (Intel Xeon).", "phono3py and FourPhonon, phonon Boltzmann transport with three-phonon scattering and randomly sampled four-phonon processes, after a fit of force constants to given forces (4 atoms, 3,969 three-phonon q-points): 5.6 min on 16 vCPUs (AMD EPYC).", "Together these used 5.3 vCPU-hours."]}}